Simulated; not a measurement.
{"formula": "Na3MnSiO4(CO3)", "space_group": "P2_1/m", "property": "effective masses", "method": {"name": "r²SCAN+U without spin–orbit coupling or phonons, as the bare bands' conductivity masses, averaged over each edge's carriers at 300 K", "program": "The DFT code and BoltzTraP2 26.3.1"}, "notes": ["A carrier's mass is the harmonic mean over directions.", "The distance to the next band is the least at one k-point, among the states within 0.1 eV of the edge.", "The moments are held in their order, which a real crystal may have lost at 300 K. Another order, even of nearly the same energy, can halve or double a heavy mass.", "Values are capped at 50 mₑ. A heavier mass is only rough, and the interpolation's noise can make it far too light.", "These masses can depend strongly on the U, and with the same U two codes differed by a quarter in one of our tests. Real carriers in such a crystal may hop as small polarons, which are left out.", "The remaining notes are on the crystal's structure and ground state.", "In our tests on oxides, the gap in r²SCAN with a U missed measured ones by 0.5 eV on average, and was about as often too wide as too narrow.", "r²SCAN+U can choose the wrong magnetic order, or give one to a crystal that really has none."], "caution": "Some of these results are doubtful; see the notes after them.", "values": {"electron_mass_mₑ": 1.6, "electron_masses_by_direction_mₑ": {"along b": 0.57, "along c": 13, "along a": "over 50"}, "electron_density_of_states_mass_mₑ": 5.0, "effective_density_of_conduction_states_at_300_K_per_cm3": 2.8e+20, "distance_to_the_next_conduction_band_of_its_spin_eV": 0.01, "hole_mass_mₑ": 11, "hole_masses_by_direction_mₑ": {"along b": 4.1, "along a": 46, "normal to the ab plane": "over 50"}, "hole_density_of_states_mass_mₑ": 13, "effective_density_of_valence_states_at_300_K_per_cm3": 1.1e+21, "distance_to_the_next_valence_band_of_its_spin_eV": 0.0}, "structure": {"cell": {"a": 5.186, "b": 6.398, "c": 9.046, "beta": 90.67}, "sites": [["Na", "2e", 0.2208, 0.25, 0.0942], ["Na", "4f", 0.2591, 0.5045, 0.7371], ["Mn", "2e", 0.7822, 0.25, 0.6466], ["Si", "2e", 0.312, 0.25, 0.427], ["C", "2e", 0.7186, 0.25, 0.945], ["O", "2e", 0.162, 0.25, 0.5804], ["O", "2e", 0.4917, 0.25, 0.8896], ["O", "2e", 0.6267, 0.25, 0.4572], ["O", "2e", 0.7604, 0.25, 0.0847], ["O", "2e", 0.9177, 0.25, 0.8578], ["O", "4f", 0.249, 0.0485, 0.3201]], "relaxed_in": "r²SCAN+U (U = 1.7 eV on Mn)", "starting_structure": "a calculated one from the Materials Project"}, "ground_state": {"method": "r²SCAN+U", "program": "dft", "energy_above_hull_meV_per_atom": 0, "magnetic_order": "antiferromagnetic"}, "notes_on_the_results": {"notes": ["Electrons: 0.57 mₑ along b, 12.8 along c and 5000 along a, with a harmonic mean of 1.64. Their density-of-states mass, with all bands and valleys, is 5.03 mₑ. At the edge's own wavevector, the next band of its spin lies 0.02 eV higher. Among the states within 0.1 eV of the edge, that vertical distance falls to about 0.01 eV.", "Holes: 4.06 mₑ along b, 46.0 along a and 120 normal to the ab plane, with a harmonic mean of 10.9. Their density-of-states mass, with all bands and valleys, is 12.5 mₑ. Two bands of one spin meet at the edge, to within 5 meV.", "The gap of these bands, 1.83 eV, is well under HSE06's, 3.36, but HSE06 can overstate the gaps of such compounds, so either may be the nearer.", "The magnetic cell is twice as large as the crystal's primitive cell. That folds the bands, so the next band can be the same one, brought from another wavevector."], "on_the_method": {"known_error": "We have no test on magnets or on bands as narrow as its holes', whose masses depend strongly on the functional and the U, and whose real carriers often hop as small polarons."}}, "run_times": {"this_property": ["r²SCAN+U single point with band energies, 8 runs (52 atoms, 64 k-points, spin-polarised): from 59 s (bands at 2 k-points) to 10 min (bands at 160 k-points) on 16 vCPUs (Intel Xeon), summing to 31 min.", "BoltzTraP2, band interpolation and Boltzmann transport (52 atoms, 10 bands, 451 irreducible k-points): 4 s on 4 vCPUs (AMD EPYC).", "Together these used 8.3 vCPU-hours."]}}